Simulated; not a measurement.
{"formula": "Mg5ZnIn2", "space_group": "P6_3/mmc", "property": "optical response and colour of a metal", "method": {"name": "r²SCAN", "program": "dft", "known_error": "In our tests on 21 metals, its reflectance near 633 nm missed the measured one by 4 percentage points in the median, but by 19 to 28 in copper, TiN and AuAl₂, and in an earlier test by 38 in VN."}, "notes": ["The spectrum is that of independent particles, without local fields or spin–orbit coupling. The free electrons' damping isn't calculated, but taken as 0.1 eV. The transitions between bands are smeared by 0.1 eV, and their lifetimes, which would smooth peaks and dips, are left out.", "A reflectance is a flat surface's at normal incidence, and the colour is that of its mirror reflection in daylight. They and ε are means over polarisations. The film is free-standing and has that mean ε, and the sunlight is AM1.5G. The sphere is far smaller than the wavelength, and a value for a range is a mean over photon energy.", "The lowest plasmon is taken as the first energy at which ε₁ rises through zero with an ε₂ under 2, or under 5 if that zero is sharp. The strongest peak of energy loss can lie far higher. Over 8 eV ε₁ often grazes zero, so the plasmon can be many eV wide, and another zero could have counted. Its energy hasn't been tested against measurement."], "values": {"unscreened_plasma_energy_of_free_electrons_eV": 4.79, "least_unscreened_plasma_energy_over_polarisations_eV": 3.96, "polarisation_of_plasmon_and_onset": "across c", "lowest_plasmon_eV": 11.25, "interband_onset_eV": null, "reflectance_percent": {"450 nm": 81, "550 nm": 79, "633 nm": 76, "650 nm": 75}, "permittivity_at_633_nm": {"ε1": -22, "ε2": 54}, "interband_ε2": {"0.5 eV": 35, "0.75 eV": 37, "1 eV": 50, "1.25 eV": 36, "1.5 eV": 38, "2 eV": 50, "3 eV": 8.4, "5 eV": 1.6}, "plasmonic_quality_−ε1/ε2_at_633_nm": 0.41, "colour_CIELAB": {"L*": 91, "a*": -1, "b*": -2, "C*": 2}, "sunlight_absorbed_by_an_opaque_piece_percent": 29, "daylight_through_a_10_nm_film_percent": 9, "width_of_hyperbolic_range_eV": 0.0, "absorption_of_a_small_sphere_in_water_um2_per_um3": {"400 to 700 nm": 6.6, "700 to 1350 nm": 3.3}, "mean_interband_ε2_from_800_to_2500_nm": 39}, "structure": {"cell": {"a": 4.786, "c": 18.462}, "sites": [["Mg", "2c", "1/3", "2/3", 0.25], ["Mg", "4e", 0, 0, 0.1637], ["Mg", "4f", "1/3", "2/3", 0.0533], ["Zn", "2d", "1/3", "2/3", 0.75], ["In", "4f", "1/3", "2/3", 0.6051]], "relaxed_in": "r²SCAN", "starting_structure": "a calculated one from the Alexandria database"}, "ground_state": {"method": "r²SCAN", "program": "dft", "energy_above_hull_meV_per_atom": 73, "magnetic_order": "none"}, "notes_on_the_results": {"notes": ["The free electrons' plasma energy is 4.79 eV (5.2 across c and 4.0 along c). The plasmon is given for light polarised across c, where the crystal conducts best. That polarisation's ε₁ first rises through zero at 1.22 eV, but with an ε₂ of 21 that is too damped to count as a plasmon. The lowest zero that is sharp, or has little loss, is the plasmon at 11.25 eV.", "Up to 8 eV, the mean ε₂ of the transitions between bands has local peaks of 51 at 1.0 eV and 60 at 1.8 eV. For light polarised across c, the ε₂ of the transitions between bands is already over 1 at 0.3 eV, the lowest energy that is looked at, so no onset is given. A clear window, in which it stays under 1 just above the plasmon, is looked for only where the plasmon lies under 5 eV.", "At 633 nm, depending on the polarisation, it reflects 74% across c and 78% along c, a contrast of 4 points.", "Between 0.5 and 5 eV, a small sphere of it in water absorbs with its most prominent peak at 1.25 eV, where its cross-section for each volume is 4.7 μm² per μm³ and ε is 2.2 + 20i for the polarisation that absorbs most. By 5 eV that cross-section has risen further, to 158. The sphere's plasmon needs ε₁ near −3.5 and a small ε₂.", "From 1.22 eV to 1.86 eV, ε₁ is negative for one polarisation and positive for another, and that is the widest of several such stretches. But to count as hyperbolic it has to be larger in size than ε₂ in both, and no such range is 0.05 eV wide. Within that stretch it comes nearest at 1.71 eV, where ε is 26 + 53i across c and −30 + 63i along c."]}, "run_times": {"this_property": ["r²SCAN single point with independent-particle optics (16 atoms, 243 k-points, 193 bands, k·p interpolation between the k-points): 3.4 min on 4 vCPUs (Intel Xeon)."]}}